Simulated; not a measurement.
{"formula": "C2H8CaO6P2", "space_group": "C2/c", "property": "phonon spectrum", "method": {"name": "harmonic phonons by finite displacements in r²SCAN+rVV10", "program": "The DFT code for the forces and phonopy 4.13 for the interpolation, with our own scripts for the force constants and sums", "known_error": "In our tests of r²SCAN on insulators without moments, the highest optical frequency at Γ, without any longitudinal shift, was typically 1.3% from the measured one (91 crystals) and the entropy at 298 K 1.2% (62), with nine in ten within about 6 and 4%, but one soft polar mode was 30% too low."}, "notes": ["The force constants are from frozen waves at 6 distinct wavevectors, on a superlattice that is at least 11 Å across.", "The LO–TO splitting is from Born charges and ε∞ found by perturbation theory with r²SCAN.", "The sums over the modes are given whether or not the crystal survives to each temperature, and leave out anharmonicity and thermal expansion.", "An instability between the calculated wavevectors could be missed, as could a weak one to a uniform strain.", "The Debye temperature is that of a Debye spectrum with the same mean frequency, and can lie far from the usual one, which rests on the sound waves.", "The dispersion's lines are in the reciprocal axes of the conventional cell, and run from Γ up to the wave that doubles the primitive cell. A point with * is interpolated, which is least sure for the lowest branches, and can make a real mode imaginary. At ζ = 0 the longitudinal modes have their shift for that direction. Only the lowest and the highest modes are listed, and … stands for the rest.", "Wavevectors q are in the reciprocal axes of the conventional cell.", "The remaining notes are on the crystal's structure and ground state.", "The gap in r²SCAN+rVV10 is typically 20 to 30% too narrow, by our tests."], "caution": "Some of these results are doubtful; see the notes after them.", "values": {"has_imaginary_modes": null, "highest_frequency_cm-1": 3144, "optical_frequencies_at_gamma_cm-1": [48, 79, 91, 103, 104, 107, 109, 130, 133, 140, 144, 151, 154, 159, 160, 160, 162, 177, 201, 206, 207, 219, 221, 241, 242, 250, 251, 261, 263, 267, 268, 306, 320, 320, 326, 327, 335, 340, 346, 452, 454, 458, 458, 462, 474, 495, 496, 498, 501, 516, 525, 755, 759, 759, 765, 795, 804, 810, 814, 886, 888, 888, 889, 896, 903, 904, 908, 939, 943, 944, 952, 1032, 1056, 1066, 1082, 1121, 1128, 1130, 1147, 1159, 1165, 1192, 1197, 1315, 1316, 1317, 1321, 1426, 1432, 1437, 1446, 1448, 1450, 1461, 1465, 2949, 2953, 3013, 3019, 3045, 3045, 3046, 3047, 3138, 3139, 3140, 3140, 3142, 3143, 3144, 3144], "frequencies_at_zone_boundary_cm-1": {"q = (1, 0, 0)": [29, 31, 41, 42, 81, 81, 98, 102, 110, 116, 129, 129, 136, 148, 152, 153, 155, 159, 161, 169, 174, 201, 205, 214, 218, 224, 238, 246, 246, 251, 262, 264, 267, 281, 310, 314, 315, 327, 337, 337, 339, 343, 453, 454, 458, 462, 464, 472, 495, 496, 506, 511, 515, 523, 756, 759, 761, 763, 802, 809, 812, 813, 886, 888, 889, 889, 896, 903, 904, 906, 936, 943, 949, 954, 1055, 1056, 1068, 1080, 1122, 1129, 1147, 1148, 1163, 1166, 1192, 1198, 1315, 1317, 1321, 1322, 1426, 1432, 1437, 1446, 1448, 1450, 1461, 1465, 2951, 2953, 3011, 3021, 3045, 3045, 3047, 3047, 3138, 3139, 3140, 3140, 3142, 3143, 3144, 3144], "q = (1/2, 1/2, 0)": [33, 51, 72, 77, 98, 98, 100, 112, 117, 118, 120, 130, 135, 139, 143, 147, 153, 154, 170, 172, 173, 182, 204, 204, 208, 209, 242, 242, 250, 257, 258, 260, 260, 271, 312, 314, 319, 328, 339, 342, 343, 348, 454, 457, 458, 459, 461, 488, 491, 497, 499, 502, 515, 517, 760, 761, 762, 764, 797, 798, 808, 816, 884, 884, 893, 894, 900, 900, 903, 904, 928, 929, 956, 961, 1036, 1043, 1078, 1080, 1107, 1131, 1145, 1153, 1168, 1170, 1205, 1257, 1314, 1314, 1317, 1318, 1428, 1428, 1447, 1447, 1453, 1453, 1459, 1459, 2952, 2957, 3014, 3022, 3045, 3045, 3047, 3047, 3138, 3138, 3140, 3140, 3143, 3143, 3144, 3144], "q = (1, 0, 1/2)": [57, 57, 62, 62, 84, 84, 114, 114, 115, 115, 127, 127, 133, 133, 144, 144, 151, 151, 161, 161, 193, 193, 209, 209, 232, 232, 239, 239, 252, 252, 261, 261, 266, 266, 321, 321, 327, 327, 331, 331, 342, 342, 456, 456, 463, 463, 480, 480, 484, 484, 500, 500, 532, 532, 759, 759, 768, 768, 804, 804, 812, 812, 887, 887, 892, 892, 901, 901, 905, 905, 945, 945, 955, 955, 1055, 1055, 1072, 1072, 1125, 1125, 1146, 1146, 1176, 1176, 1183, 1183, 1315, 1315, 1321, 1321, 1430, 1430, 1445, 1445, 1450, 1450, 1459, 1459, 2998, 2998, 3019, 3019, 3045, 3045, 3046, 3046, 3139, 3139, 3140, 3140, 3142, 3142, 3144, 3144], "q = (1/2, 1/2, 1/2)": [61, 66, 75, 76, 81, 83, 96, 100, 103, 110, 116, 130, 134, 143, 144, 146, 167, 170, 172, 173, 192, 197, 203, 204, 217, 221, 236, 237, 248, 250, 255, 257, 261, 266, 307, 315, 318, 324, 339, 340, 353, 354, 457, 459, 462, 462, 476, 476, 490, 491, 502, 502, 516, 517, 761, 763, 765, 767, 799, 803, 808, 811, 886, 886, 892, 893, 901, 901, 904, 905, 937, 940, 941, 944, 1054, 1058, 1059, 1062, 1116, 1118, 1148, 1150, 1185, 1185, 1211, 1212, 1314, 1315, 1318, 1318, 1430, 1430, 1446, 1447, 1456, 1456, 1457, 1457, 2990, 2996, 2998, 3003, 3045, 3046, 3046, 3046, 3138, 3139, 3139, 3139, 3143, 3143, 3144, 3144], "q = (0, 0, 1/2)": [61, 61, 61, 61, 90, 90, 104, 104, 121, 121, 122, 122, 128, 128, 144, 144, 155, 155, 170, 170, 191, 191, 209, 209, 227, 227, 238, 238, 251, 251, 260, 260, 269, 269, 317, 317, 330, 330, 334, 334, 340, 340, 455, 455, 463, 463, 480, 480, 487, 487, 502, 502, 534, 534, 762, 762, 767, 767, 804, 804, 807, 807, 887, 887, 892, 892, 900, 900, 905, 905, 941, 941, 963, 963, 1052, 1052, 1070, 1070, 1123, 1123, 1146, 1146, 1178, 1178, 1181, 1181, 1316, 1316, 1321, 1321, 1430, 1430, 1445, 1445, 1450, 1450, 1459, 1459, 2991, 2991, 3030, 3030, 3045, 3045, 3046, 3046, 3139, 3139, 3140, 3140, 3143, 3143, 3144, 3144]}, "dispersion_cm-1": {"(ζ, 0, 0)": {"ζ = 0": [0, 0, 0, 48, 79, 91, 103, 107, 108, 109, 130, 133, 141, 143, 151, 154, 159, "…", 3140, 3142, 3143, 3144, 3144], "ζ = 1/2*": [19, 21, 28, 46, 80, 86, 101, 104, 107, 115, 129, 130, 139, 144, 152, "…", 3140, 3140, 3142, 3143, 3144, 3144], "ζ = 1": [29, 31, 41, 42, 81, 81, 98, 102, 110, 116, 129, 129, 136, 148, 151, 153, "…", 3140, 3140, 3142, 3143, 3144, 3144]}, "(0, ζ, 0)": {"ζ = 0": [0, 0, 0, 48, 91, 95, 103, 104, 107, 109, 130, 134, 140, 145, 151, 154, 159, "…", 3140, 3142, 3143, 3144, 3144], "ζ = 1/2*": [32, 53, 73, 75, 96, 100, 104, 109, 117, 118, 121, 131, 135, 137, 144, "…", 3139, 3139, 3143, 3143, 3144, 3144], "ζ = 1": [29, 31, 41, 42, 81, 81, 98, 102, 110, 116, 129, 129, 136, 148, 151, 153, "…", 3140, 3140, 3142, 3143, 3144, 3144]}, "(0, 0, ζ)": {"ζ = 0": [0, 0, 0, 48, 79, 91, 103, 104, 107, 109, 130, 133, 141, 143, 151, 154, 159, "…", 3140, 3142, 3143, 3144, 3144], "ζ = 1/4*": [33, 44, 57, 57, 85, 88, 92, 101, 110, 116, 129, 129, 133, 137, 148, 152, "…", 3140, 3142, 3143, 3144, 3144], "ζ = 1/2": [61, 61, 61, 61, 90, 90, 104, 104, 121, 121, 122, 122, 128, 128, 144, 144, 155, 155, 170, 170, 191, 191, 209, 209, 227, 227, 238, 238, 251, 251, "…", 3046, 3046, 3139, 3139, 3140, 3140, 3143, 3143, 3144, 3144]}}, "density_of_states": {"bin_width_cm-1": 200, "percent_of_modes": [19, 17, 11, 4, 13, 10, 4, 7, 0, 0, 0, 0, 0, 0, 2, 12]}, "mean_frequency_cm-1": 973, "mean_frequency_by_element_cm-1": {"Ca": 212, "H": 1593, "C": 713, "P": 603, "O": 483}, "debye_temperature_of_the_mean_frequency_K": 1867, "widest_gap_cm-1": 1484, "branch_groups": [{"branches": 34, "range_cm-1": [0, 281], "kinetic_energy_percent": {"O": 41, "H": 18, "Ca": 16, "C": 13, "P": 12}}, {"branches": 8, "range_cm-1": [306, 354], "kinetic_energy_percent": {"O": 56, "H": 18, "C": 14}}, {"branches": 12, "range_cm-1": [452, 539], "kinetic_energy_percent": {"O": 69, "P": 15}}, {"branches": 4, "range_cm-1": [755, 769], "kinetic_energy_percent": {"C": 37, "P": 25, "H": 21, "O": 16}}, {"branches": 4, "range_cm-1": [795, 818], "kinetic_energy_percent": {"H": 87}}, {"branches": 8, "range_cm-1": [884, 908], "kinetic_energy_percent": {"H": 60, "O": 19, "C": 18}}, {"branches": 4, "range_cm-1": [928, 971], "kinetic_energy_percent": {"O": 43, "H": 26, "P": 25}}, {"branches": 4, "range_cm-1": [1032, 1090], "kinetic_energy_percent": {"O": 59, "P": 34}}, {"branches": 8, "range_cm-1": [1107, 1259], "kinetic_energy_percent": {"H": 46, "O": 31, "P": 23}}, {"branches": 4, "range_cm-1": [1314, 1322], "kinetic_energy_percent": {"H": 77, "C": 21}}, {"branches": 8, "range_cm-1": [1426, 1465], "kinetic_energy_percent": {"H": 96}}, {"branches": 8, "range_cm-1": [2949, 3048], "kinetic_energy_percent": {"H": 95}}, {"branches": 8, "range_cm-1": [3138, 3144], "kinetic_energy_percent": {"H": 91}}], "zero_point_energy_meV_per_atom": 181.0, "vibrational_free_energy_meV_per_atom": {"50 K": 181, "100 K": 180, "200 K": 173, "298 K": 162, "600 K": 106, "1000 K": -10}, "vibrational_entropy_J_per_K_mol_atoms": {"50 K": 1.1, "100 K": 3.6, "200 K": 8.6, "298 K": 12.7, "600 K": 22.9, "1000 K": 32.5}, "isochoric_heat_capacity_J_per_K_mol_atoms": {"50 K": 2.2, "100 K": 5.2, "200 K": 9.1, "298 K": 11.9, "600 K": 17.1, "1000 K": 20.3}, "isochoric_specific_heat_at_298_K_J_per_g_K": 0.979, "mean_on_site_force_constant_N_per_m": {"Ca": 127, "H": 218, "C": 784, "P": 977, "O": 380}, "rms_displacement_along_one_axis_at_298_K_Å": null, "rms_displacement_along_one_axis_at_0_K_Å": null, "rms_displacement_by_axis_at_298_K_Å": null}, "structure": {"cell": {"a": 19.898, "b": 5.556, "c": 7.246, "beta": 108.25}, "sites": [["Ca", "4e", 0, 0.127, 0.25], ["H", "8f", 0.1021, 0.2922, 0.6336], ["H", "8f", 0.1797, 0.3183, 0.2742], ["H", "8f", 0.1986, 0.0864, 0.1309], ["H", "8f", 0.2269, 0.3851, 0.1071], ["C", "8f", 0.1851, 0.2763, 0.1327], ["P", "8f", 0.103, 0.3263, 0.9459], ["O", "8f", 0.0448, 0.1809, 0.9861], ["O", "8f", 0.0875, 0.4057, 0.4186], ["O", "8f", 0.1172, 0.2087, 0.7627]], "relaxed_in": "r²SCAN+rVV10", "starting_structure": "a calculated one from the Materials Project"}, "ground_state": {"method": "r²SCAN+rVV10", "program": "dft", "energy_above_hull_meV_per_atom": 22, "magnetic_order": "none"}, "notes_on_the_results": {"notes": ["The optical frequencies at Γ are without the shift of the longitudinal modes, which takes none above the highest.", "The zone's boundary is listed only where a wave doubles the cell. The softest mode there has 43% of its kinetic energy on O, 27% on P and 18% on Ca, and moves the atoms mostly along b. H moves furthest.", "A mode at Γ or on the zone's boundary is too soft, beside the calculation's noise, to be sure of its frequency or that it's real, so the displacements are unsettled and may be far off, and the sums at 50 to 200 K are less sure than the rest."]}, "run_times": {"this_property": ["r²SCAN+rVV10 single point, 262 runs: from 9 s (38 atoms, 48 k-points) to 35 s (76 atoms, 24 k-points) on 16 vCPUs (AMD EPYC), summing to 1.7 h.", "r²SCAN DFPT permittivity and Born charges with their ground state (38 atoms, 24 k-points, further k-points of its own for the field's response): 19 s on 16 vCPUs (AMD EPYC).", "phonopy, phonon spectrum and thermal properties from given force constants (38 atoms): 24 s on 4 vCPUs (AMD EPYC).", "phonopy, phonon density of states from given force constants (38 atoms): 9 s on 4 vCPUs (AMD EPYC).", "phonopy, phonon dispersion from given force constants (38 atoms): 2 s on 4 vCPUs (AMD EPYC).", "Together these used 27 vCPU-hours."]}}